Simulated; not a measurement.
{"formula": "BaSrGe", "space_group": "Pnma", "property": "Raman spectrum", "method": {"name": "harmonic modes at Γ, from force constants and Raman tensors by perturbation theory in r²SCAN, with Placzek's formula for a powder's areas at 532 nm and 300 K, off resonance", "program": "The DFT code, with our own scripts for the modes, their symmetries and their areas", "known_error": "In our tests on 40 insulators, half of 110 measured Raman lines were met within 1.4%, and nine in ten within 7%."}, "notes": ["Strongest means of largest area. Widths aren't calculated, and a narrow line may stand taller.", "Only a few kinds of bond are examined in naming a mode's motion, so it may also stretch others."], "caution": "Some of these results are doubtful; see the notes after them.", "structure": {"cell": {"a": 8.626, "b": 5.272, "c": 9.626}, "sites": [["Ba", "4c", 0.0257, 0.25, 0.1753], ["Sr", "4c", 0.1447, 0.25, 0.5796], ["Ge", "4c", 0.2671, 0.25, 0.8978]], "relaxed_in": "r²SCAN", "starting_structure": "a calculated one from the Open Quantum Materials Database"}, "values": {"lines_allowed_by_symmetry": 18, "strongest_line_cm-1": null, "strongest_line_percent_of_area": null, "strongest_line_efficiency_1e-9_per_cm_per_sr": null, "total_efficiency_1e-9_per_cm_per_sr": null, "lines": [{"frequency_cm-1": 50, "symmetry": "Ag", "area_percent_of_strongest": null, "kinetic_energy_and_motion": "Ba 90%"}, {"frequency_cm-1": 52, "symmetry": "B1g", "area_percent_of_strongest": null, "kinetic_energy_and_motion": "Ba 76%, Sr 16%; stretches Ba–Ge"}, {"frequency_cm-1": 59, "symmetry": "B2g", "area_percent_of_strongest": null, "kinetic_energy_and_motion": "Ba 77%, Sr 22%"}, {"frequency_cm-1": 62, "symmetry": "B3g", "area_percent_of_strongest": null, "kinetic_energy_and_motion": "Ba 99%"}, {"frequency_cm-1": 64, "symmetry": "Ag", "area_percent_of_strongest": null, "kinetic_energy_and_motion": "Ba 75%, Sr 21%"}, {"frequency_cm-1": 75, "symmetry": "Ag", "area_percent_of_strongest": null, "kinetic_energy_and_motion": "Sr 55%, Ge 38%"}, {"frequency_cm-1": 79, "symmetry": "B3g", "area_percent_of_strongest": null, "kinetic_energy_and_motion": "Ge 68%, Sr 31%; stretches Ba–Ge"}, {"frequency_cm-1": 81, "symmetry": "B2g", "area_percent_of_strongest": null, "kinetic_energy_and_motion": "Ba 93%"}, {"frequency_cm-1": 88, "symmetry": "B1g", "area_percent_of_strongest": null, "kinetic_energy_and_motion": "Ge 73%, Ba 18%"}, {"frequency_cm-1": 99, "symmetry": "Ag", "area_percent_of_strongest": null, "kinetic_energy_and_motion": "Ge 78%, Sr 18%"}, {"frequency_cm-1": 101, "symmetry": "B2g", "area_percent_of_strongest": null, "kinetic_energy_and_motion": "Sr 92%"}, {"frequency_cm-1": 113, "symmetry": "B2g", "area_percent_of_strongest": null, "kinetic_energy_and_motion": "Ge 51%, Sr 36%"}, {"frequency_cm-1": 120, "symmetry": "Ag", "area_percent_of_strongest": null, "kinetic_energy_and_motion": "Sr 56%, Ba 24%, Ge 20%"}, {"frequency_cm-1": 126, "symmetry": "B2g", "area_percent_of_strongest": null, "kinetic_energy_and_motion": "Ge 67%, Sr 24%; stretches Ba–Ge and Sr–Ge"}, {"frequency_cm-1": 129, "symmetry": "B3g", "area_percent_of_strongest": null, "kinetic_energy_and_motion": "Sr 68%, Ge 32%; stretches Sr–Ge"}, {"frequency_cm-1": 133, "symmetry": "B1g", "area_percent_of_strongest": null, "kinetic_energy_and_motion": "Sr 75%, Ge 18%; stretches Sr–Ge"}, {"frequency_cm-1": 138, "symmetry": "Ag", "area_percent_of_strongest": null, "kinetic_energy_and_motion": "Ge 53%, Sr 47%; stretches Sr–Ge"}, {"frequency_cm-1": 140, "symmetry": "B2g", "area_percent_of_strongest": null, "kinetic_energy_and_motion": "Ge 70%, Sr 24%; stretches Sr–Ge"}], "optical_modes_by_where_symmetry_allows_them": {"Raman": "6Ag + 3B1g + 6B2g + 3B3g", "infrared": "5B1u + 2B2u + 5B3u", "neither Raman nor infrared": "3Au"}, "mean_electronic_permittivity": null}, "ground_state": {"method": "r²SCAN", "program": "dft", "energy_above_hull_meV_per_atom": 0, "magnetic_order": "none"}, "notes_on_the_results": {"notes": ["In r²SCAN the crystal has almost no gap, so any laser would be in resonance.", "In r²SCAN the least direct gap is only 0.19 eV, under our limit of 0.7 eV, below which a response of third order depends strongly on the gap, and may not be converged. So the lines' areas, the permittivity and any longitudinal frequency are unsettled, and nothing that rests on them counts as a value.", "Its lines under 50 cm⁻¹ aren't counted among the strongest, in the shares or in the efficiencies. They lie close to the laser's own line, and their areas go nearly as the inverse square of an unsure frequency. As calculated, and in percent of the strongest line above 50 cm⁻¹, the area is 23 at 50 cm⁻¹.", "By the unsettled areas, the line of largest area above 50 cm⁻¹, at 138 cm⁻¹ and of symmetry Ag, has an efficiency of 163561 × 10⁻⁹ per cm and steradian, and 47% of the area of all the lines above 50 cm⁻¹. Together, they have 350606 × 10⁻⁹ per cm and steradian.", "The line at 64 cm⁻¹ is 77% as strong as the strongest, so the calculation's error could make them change places.", "In the vibration at 138 cm⁻¹, with the largest move of an atom taken as 0.1 Å, the first-order changes of length include −0.09 to +0.18 Å for Sr–Ge (3.24 to 3.26 Å long, and changing most at 3.24) and −0.05 to +0.05 Å for Ba–Ge (3.39 to 3.84 Å long, and changing most at 3.72).", "With a least direct gap of only 0.19 eV in r²SCAN, the Raman strengths are rough, and in our test a gap of 1.2 eV gave ZnO the wrong strongest line. They grow fast as a gap narrows, so any error in the gap shows in them, and a laser of 2.33 eV that is near the real gap, or above it, gives other strengths, by resonance.", "A separate calculation of its harmonic spectrum, by frozen waves, found no imaginary mode at its own wavevectors.", "The remaining notes are on the crystal's structure and ground state.", "Learned potentials relaxed some other structures of this formula and put them higher, and DFT didn't calculate them, so one may still be lower.", "In r²SCAN, a gap as narrow as this crystal's is often half the real one, or less."]}, "run_times": {"this_property": ["r²SCAN DFPT Γ-point phonons with their ground state, 2 runs (12 atoms): 29 s (90 k-points) and 3.8 min (360 k-points) on 16 vCPUs.", "r²SCAN DFPT Raman tensors and χ⁽²⁾ with their ground state (12 atoms, 45 k-points, 770-point k-mesh for the density and further k-points of its own for the field's response): 27 min on 16 vCPUs (Intel Xeon).", "Together these used 8.3 vCPU-hours."]}}